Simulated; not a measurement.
{"formula": "Fe3P", "space_group": "I-4", "property": "relaxed structure and ground state", "method": {"name": "rVV10", "program": "VASP 6.6.1", "in_general": "The crystal is relaxed with density functional theory in VASP, a plane-wave PAW code, using rVV10, a nonlocal van der Waals functional, with spin. DFT starts from a learned potential's guess (PET-MAD or PET-OMat) where that lies near the starting structure, and from the starting structure too where the guess goes far. A few collinear magnetic orders are tried wherever a moment survives, and the relaxation keeps the starting symmetry unless such an order lowers it. All this is at 0 K, for perfectly ordered crystals, without zero-point energy, spin–orbit coupling or a Hubbard U. VASP gives the energies, forces and stresses, and our own optimiser moves the atoms and the cell, with the stress corrected for the finite cutoff.", "caveats": ["This functional's exchange is a GGA's, which makes a magnetic insulator's gap far too narrow, or closes it. In our test rev-vdW-DF2 gave NiCl₂ 1.0 eV, where HSE06 gave 4.2."]}, "notes": ["This functional's exchange is a GGA's, which makes a magnetic insulator's gap far too narrow, or closes it. In our test rev-vdW-DF2 gave NiCl₂ 1.0 eV, where HSE06 gave 4.2."], "values": {"volume_Å3_per_atom": 11.3, "density_g_per_cm3": 7.29, "formation_energy_eV_per_atom": -0.268, "band_gap_eV": 0.0, "magnetic_order": "ferromagnetic", "net_spin_moment_μB_per_formula_unit": 5.48, "largest_atomic_spin_moment_μB": 2.15}, "structure": {"cell": {"a": 9.079, "c": 4.386}, "sites": [["Fe", "8g", 0.0307, 0.1375, 0.2401], ["Fe", "8g", 0.0786, 0.6055, 0.0175], ["Fe", "8g", 0.1708, 0.7203, 0.4921], ["P", "8g", 0.0443, 0.2097, 0.7439]], "relaxed_in": "rVV10", "starting_structure": "a calculated one from the Materials Project", "before_relaxation": {"space_group": "I-4", "cell": {"a": 9.099, "c": 4.389}, "sites": [["Fe", "8g", 0.0269, 0.1384, 0.2481], ["Fe", "8g", 0.0817, 0.6032, 0.0112], ["Fe", "8g", 0.1709, 0.717, 0.4893], ["P", "8g", 0.0425, 0.2062, 0.7467]]}}, "notes_on_the_results": {"notes": ["Relaxed Fe₃P: space group I-4, 16 atoms in the primitive cell, 11.30 Å³ per atom, 7.29 g/cm³", "Neighbours: Fe1 has 4 P at 2.28 to 2.34 Å and 10 Fe at 2.50 to 2.91 Å. Fe2 has 2 P at 2.31 and 2.34 Å and 12 Fe at 2.39 to 2.89 Å. Fe3 has 3 P (1 at 2.25, 1 at 2.33 and 1 at 2.40 Å) and 10 Fe at 2.47 to 2.82 Å. P has 9 Fe at 2.25 to 2.40 Å.", "Formation energy: −0.268 eV per atom, from ferromagnetic bcc Fe (space group Im-3m) and black P (space group Cmce; measured enthalpies usually start from red P or else from white P, which lies higher).", "Magnetism: ferromagnetic, with a net moment of 5.48 μB per formula unit (μ₀M = 1.414 T). The moments within atomic spheres, whose radii are about 0.4 of each atom's shortest bond and so grow with it, are Fe1 1.51, Fe2 2.15, Fe3 1.93, P −0.07 μB.", "This is the lowest state found from 24 collinear starts (one more did not converge). On the structure relaxed from parallel spins, rougher runs with fewer k-points give the states these energies in meV per Fe, by the share of pairs that are opposed: parallel, 0; none of Fe2–Fe2 at 2.39 Å, none of Fe2–Fe3 at 2.47 Å, none of Fe1–Fe3 at 2.50 Å, all at 2.57 Å and none of Fe2–Fe2 at 2.65 Å, +44; none of Fe2–Fe2 at 2.39 Å, all of Fe2–Fe3 at 2.47 Å, none of Fe1–Fe3 at 2.50 Å, none at 2.57 Å and none of Fe2–Fe2 at 2.65 Å, +67; all of Fe2–Fe2 at 2.39 Å, none of Fe2–Fe3 at 2.47 Å, none of Fe1–Fe3 at 2.50 Å, half at 2.57 Å and half of Fe2–Fe2 at 2.65 Å, +96. With each relaxed and with the full k-points, the best other state lies 37 meV per Fe higher. The list leaves out further states, from +79 up.", "Band gap (rVV10): none, so it is a metal. The density of states at the Fermi level, averaged over about 0.1 eV, is 0.80 per eV per atom. Its spin polarisation is 22%, in favour of the minority spin."]}, "run_times": {"this_calculation": ["VASP, rVV10 single point, 27 runs: from 94 s (16 atoms, 24 k-points, spin-polarised, light settings) to 62 min (16 atoms, 160 k-points, spin-polarised, light settings) on 32 vCPUs, summing to 5.1 h.", "The learned potential PET-OMat, finite-difference Hessian to precondition DFT's relaxation, 3 runs: from 12 s to 13 s (both of those: 32 atoms) on 4 vCPUs (AMD EPYC), summing to 38 s.", "VASP, rVV10 relaxation, 3 runs (spin-polarised): from 16 min (16 atoms, 160 k-points, 5 steps) to 93 min (32 atoms, 72 k-points, 6 steps) on 32 vCPUs (AMD EPYC), summing to 2.8 h.", "VASP, rVV10 single point, with its SCF unconverged, 2 runs (32 atoms, 80 k-points, spin-polarised, light settings): 4.5 to 5.3 h each on 32 vCPUs (AMD EPYC).", "VASP, check of an input that wasn't run, unfinished: 1 s on 32 vCPUs (AMD EPYC).", "VASP, rVV10 single point with band energies (16 atoms, 320 k-points, bands at 101 k-points, spin-polarised): 12 min on 32 vCPUs (AMD EPYC).", "Together these used 573 vCPU-hours."]}}